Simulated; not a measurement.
{"material": "amorphous Nb₀.₆Si₀.₄O₂.₃ on Ge", "family": "amorphous insulators on silicon, germanium and other cubic channels", "design": {"channel": "Ge", "host": "Nb", "guest": "Si", "share": 0.4, "nitrogen": 0}, "what": "one periodic stack of amorphous Nb₀.₆Si₀.₄O₂.₃ and Ge(001), with two interfaces", "formula": "Nb24Ge88O108Si16", "method": "A stack is periodic, with two abrupt interfaces on Ge(001), and has no native oxide, interlayer, hydrogen or fixed charge. The insulator has just enough extra anions to take the electrons of the faces' cut bonds. The insulator was melted and quenched between the faces by the learned potential PET-MAD, with every mass set to 25 u, under restraints that keep the channel whole, its back bonds free of anions, the anions apart and the film unpolarised. Then r²SCAN relaxed it for up to about eight steps at one k-point, with the channel's inner planes held, and lined up the two sides by the potentials at their atoms. The insulator's edges are medians over 6 cells of the glass alone, which PET-MAD quenched and r²SCAN relaxed. They are from PBE0 with 1/ε∞ of exact exchange, in one snapshot of PET-MAD's zero-point and 300 K vibrations. The channel's edges are HSE06's at r²SCAN's lattice, with the valence edge raised as spin–orbit coupling raises r²SCAN's. The code is our DFT code, but for the channel's lattice and spin–orbit shift and the glass's ε∞, which are VASP's.", "check_against_measurements": {"summary": "This method failed its check, against internal photoemission from one group on 12 channels and photoemission from seven groups on silicon. Between channels, a change in the insulator's conduction edge over the channel's valence edge was 0.68 eV off (root mean square), where 0.5 was allowed and predicting no change gives 0.70. A change of insulator was 0.69 eV off for electrons, against 0.64, and 0.87 for holes, against 0.92. Without silica, both were about twice as far off as predicting no change. Against internal photoemission, the conduction edges of insulators other than silica lay 0.5 eV too low on silicon, on average, and 0.5 eV too high on germanium. Barriers for holes were 0.7 eV too high on average, and Al₂O₃'s and HfO₂'s on silicon 0.9 to 2.3 eV too high. Nine of the alloy channels weren't compared, SiGe among them. The channel's gap, which the barrier for electrons subtracts, is unchecked, as are the density, the permittivity and the bonds.", "properties": {}}, "caveats": ["The potential feels no long-range field, and it sets where the ions near the interface end up, and so the interface's dipole. Melting eight pairs again in r²SCAN moved their mean barriers by up to 0.7 eV, and the standard errors leave that out.", "A stack has a gap if r²SCAN gives it over 0.3 eV at its one k-point. The others are averaged in, and the mean is unsound if they are the majority.", "By our own rule, a cell is partly crystallised if its cations' strongest Bragg peak is over half a perfect crystal's. Glassy ones have 0.15 to 0.4 of it, and some lie between.", "The hybrid's gaps of these glasses can miss those of real films by about 2 eV either way. Silica's is 9.9 eV against a measured 8.9 (Afanas'ev and Stesmans, 2000)."], "this_stack": {"electron_barrier_ev": 1.326, "hole_barrier_ev": 4.194, "r2scan_gap_at_one_k_point_ev": 0.093}, "mean_of_all_stacks": {"electron_barrier_ev": 1.628, "hole_barrier_ev": 3.892, "percent_with_a_gap": 80.0}, "partly_crystallised": false, "strongest_bragg_peak_of_the_cations": 0.248, "mean_atom_of_the_channel_faces": {"bonds_to_insulator_anions": 2.125, "bonds_to_insulator_cations": 0.0, "bonds_along_the_face": 0.125, "share_with_under_four_bonds": 0.062}, "largest_force_left_ev_angstrom": 0.095, "quench_ps": 13.8, "structure_from_learned_potential": {"lattice_angstrom": [[11.361, 0.0, 0.0], [0.0, 11.361, 0.0], [0.0, 0.0, 34.068]], "sites_fractional": [["Ge", 0.0162, 0.0149, 0.4151], ["Ge", 0.2231, 0.2211, 0.4142], ["Ge", 0.9265, 0.4953, 0.43], ["Ge", 0.2738, 0.7811, 0.4354], ["Ge", 0.4876, 0.9693, 0.4208], ["Ge", 0.7473, 0.2518, 0.4243], ["Ge", 0.5096, 0.516, 0.4168], ["Ge", 0.6861, 0.7493, 0.4204], ["Ge", 0.1079, 0.3871, 0.3839], ["Ge", 0.3727, 0.1138, 0.3753], ["Ge", 0.1326, 0.8662, 0.3781], ["Ge", 0.3654, 0.6364, 0.3796], ["Ge", 0.6198, 0.3686, 0.3767], ["Ge", 0.869, 0.1298, 0.3771], ["Ge", 0.6169, 0.882, 0.3685], ["Ge", 0.8515, 0.6393, 0.3776], ["Ge", 0.0006, 0.2552, 0.3361], ["Ge", 0.2466, 0.9943, 0.3336], ["Ge", 0.9994, 0.7467, 0.3363], ["Ge", 0.2435, 0.5004, 0.3381], ["Ge", 0.495, 0.2454, 0.3349], ["Ge", 0.7544, 0.0043, 0.3331], ["Ge", 0.4922, 0.7462, 0.3329], ["Ge", 0.7471, 0.4972, 0.3349], ["Ge", 0.125, 0.125, 0.2918], ["Ge", 0.375, 0.375, 0.2918], ["Ge", 0.125, 0.625, 0.2918], ["Ge", 0.375, 0.875, 0.2918], ["Ge", 0.625, 0.125, 0.2918], ["Ge", 0.875, 0.375, 0.2918], ["Ge", 0.625, 0.625, 0.2918], ["Ge", 0.875, 0.875, 0.2918], ["Ge", 0.0, 0.0, 0.2501], ["Ge", 0.25, 0.25, 0.2501], ["Ge", 0.0, 0.5, 0.2501], ["Ge", 0.25, 0.75, 0.2501], ["Ge", 0.5, 0.0, 0.2501], ["Ge", 0.75, 0.25, 0.2501], ["Ge", 0.5, 0.5, 0.2501], ["Ge", 0.75, 0.75, 0.2501], ["Ge", 0.125, 0.375, 0.2084], ["Ge", 0.375, 0.125, 0.2084], ["Ge", 0.125, 0.875, 0.2084], ["Ge", 0.375, 0.625, 0.2084], ["Ge", 0.625, 0.375, 0.2084], ["Ge", 0.875, 0.125, 0.2084], ["Ge", 0.625, 0.875, 0.2084], ["Ge", 0.875, 0.625, 0.2084], ["Ge", 0.0, 0.25, 0.1667], ["Ge", 0.25, 0.0, 0.1667], ["Ge", 0.0, 0.75, 0.1667], ["Ge", 0.25, 0.5, 0.1667], ["Ge", 0.5, 0.25, 0.1667], ["Ge", 0.75, 0.0, 0.1667], ["Ge", 0.5, 0.75, 0.1667], ["Ge", 0.75, 0.5, 0.1667], ["Ge", 0.125, 0.125, 0.1251], ["Ge", 0.375, 0.375, 0.1251], ["Ge", 0.125, 0.625, 0.1251], ["Ge", 0.375, 0.875, 0.1251], ["Ge", 0.625, 0.125, 0.1251], ["Ge", 0.875, 0.375, 0.1251], ["Ge", 0.625, 0.625, 0.1251], ["Ge", 0.875, 0.875, 0.1251], ["Ge", 0.9997, 0.0029, 0.0847], ["Ge", 0.2445, 0.2577, 0.0864], ["Ge", 0.9985, 0.5076, 0.081], ["Ge", 0.2529, 0.7479, 0.0822], ["Ge", 0.5019, 0.0005, 0.0829], ["Ge", 0.7558, 0.2452, 0.0821], ["Ge", 0.5055, 0.4966, 0.0825], ["Ge", 0.752, 0.7507, 0.0832], ["Ge", 0.126, 0.3777, 0.0426], ["Ge", 0.3736, 0.1384, 0.0482], ["Ge", 0.1276, 0.8834, 0.0436], ["Ge", 0.3712, 0.6132, 0.0415], ["Ge", 0.641, 0.3757, 0.0402], ["Ge", 0.8709, 0.1118, 0.0405], ["Ge", 0.6326, 0.8785, 0.0413], ["Ge", 0.8858, 0.6445, 0.0378], ["Ge", 0.0172, 0.2291, 0.0041], ["Ge", 0.2363, 0.0346, 0.0059], ["Ge", 0.9741, 0.8175, 0.9981], ["Ge", 0.2652, 0.4506, 0.9911], ["Ge", 0.4874, 0.2668, 0.0049], ["Ge", 0.783, 0.9491, 0.9911], ["Ge", 0.52, 0.7282, 0.0044], ["Ge", 0.742, 0.5301, 0.9992], ["O", 0.2754, 0.3822, 0.8758], ["O", 0.7972, 0.9729, 0.6388], ["O", 0.5824, 0.9364, 0.6647], ["O", 0.5696, 0.1089, 0.7395], ["O", 0.3151, 0.3666, 0.5232], ["O", 0.8747, 0.2137, 0.8973], ["O", 0.0322, 0.2507, 0.7376], ["O", 0.9455, 0.4283, 0.8978], ["O", 0.4063, 0.9132, 0.7027], ["O", 0.2263, 0.1486, 0.5258], ["O", 0.9639, 0.3008, 0.9623], ["Si", 0.6635, 0.933, 0.6258], ["Si", 0.7459, 0.6806, 0.6048], ["O", 0.3982, 0.8248, 0.8516], ["O", 0.4442, 0.1741, 0.5114], ["Si", 0.6636, 0.1452, 0.5724], ["O", 0.5113, 0.1685, 0.8144], ["Nb", 0.6556, 0.1907, 0.7867], ["O", 0.2642, 0.2036, 0.779], ["O", 0.9106, 0.0975, 0.6977], ["O", 0.2133, 0.3723, 0.9501], ["O", 0.7762, 0.1788, 0.83], ["O", 0.8666, 0.3544, 0.4343], ["Si", 0.6233, 0.4297, 0.8411], ["O", 0.2751, 0.5936, 0.5446], ["Si", 0.9762, 0.2975, 0.9146], ["O", 0.6221, 0.6212, 0.9882], ["Nb", 0.4896, 0.0671, 0.6961], ["Si", 0.5133, 0.2823, 0.6272], ["O", 0.1709, 0.2233, 0.6674], ["O", 0.6898, 0.0146, 0.7958], ["O", 0.2171, 0.985, 0.594], ["Nb", 0.7261, 0.7153, 0.855], ["Nb", 0.4932, 0.7881, 0.5003], ["O", 0.0625, 0.811, 0.9556], ["O", 0.3561, 0.9143, 0.4461], ["O", 0.8412, 0.8139, 0.8273], ["O", 0.4301, 0.6353, 0.8985], ["O", 0.4863, 0.4378, 0.852], ["O", 0.0654, 0.8301, 0.6231], ["O", 0.7222, 0.8593, 0.951], ["Nb", 0.874, 0.1209, 0.6356], ["O", 0.6684, 0.5648, 0.8422], ["O", 0.8809, 0.6778, 0.712], ["O", 0.3503, 0.1466, 0.706], ["O", 0.8447, 0.4442, 0.7311], ["O", 0.0035, 0.8757, 0.7013], ["O", 0.5484, 0.1822, 0.6593], ["O", 0.1879, 0.8065, 0.7982], ["O", 0.9725, 0.9586, 0.4616], ["O", 0.4106, 0.7194, 0.749], ["Si", 0.4124, 0.0925, 0.9387], ["O", 0.296, 0.2568, 0.4581], ["O", 0.5607, 0.827, 0.4467], ["O", 0.7938, 0.4963, 0.952], ["Si", 0.7505, 0.2262, 0.8755], ["Nb", 0.2216, 0.3126, 0.6272], ["O", 0.7826, 0.6421, 0.5608], ["O", 0.3752, 0.2623, 0.616], ["O", 0.8515, 0.8974, 0.7582], ["Nb", 0.1275, 0.1001, 0.5672], ["O", 0.4137, 0.3997, 0.9905], ["O", 0.1834, 0.5183, 0.4661], ["Nb", 0.8876, 0.2914, 0.7134], ["O", 0.6152, 0.0265, 0.5937], ["Si", 0.3193, 0.2369, 0.504], ["Si", 0.525, 0.5532, 0.6349], ["O", 0.1947, 0.6036, 0.8877], ["O", 0.0085, 0.4055, 0.6795], ["O", 0.8437, 0.6188, 0.7803], ["Si", 0.3517, 0.6665, 0.576], ["Nb", 0.3091, 0.5163, 0.4949], ["O", 0.6523, 0.1432, 0.8952], ["O", 0.1442, 0.8261, 0.5475], ["O", 0.2325, 0.3821, 0.7232], ["O", 0.2204, 0.4654, 0.6453], ["O", 0.4911, 0.989, 0.9149], ["Nb", 0.0448, 0.8722, 0.503], ["Nb", 0.986, 0.0072, 0.7355], ["O", 0.7522, 0.0674, 0.9574], ["Nb", 0.6803, 0.9822, 0.913], ["O", 0.2747, 0.7489, 0.6057], ["O", 0.295, 0.0666, 0.8515], ["Nb", 0.4888, 0.7713, 0.7061], ["O", 0.3879, 0.9451, 0.7836], ["O", 0.3348, 0.6112, 0.8183], ["Si", 0.2347, 0.2945, 0.9105], ["Nb", 0.9849, 0.7517, 0.6652], ["O", 0.833, 0.6422, 0.8916], ["Nb", 0.8313, 0.9858, 0.8184], ["O", 0.6596, 0.5829, 0.6239], ["O", 0.3273, 0.0077, 0.9652], ["O", 0.7887, 0.7704, 0.4589], ["O", 0.9618, 0.0511, 0.7919], ["Si", 0.9101, 0.5676, 0.7413], ["O", 0.1296, 0.2673, 0.5843], ["Nb", 0.4219, 0.8049, 0.9067], ["O", 0.5131, 0.9477, 0.5151], ["O", 0.1048, 0.6508, 0.6759], ["O", 0.6728, 0.804, 0.6064], ["Si", 0.8905, 0.5415, 0.9201], ["O", 0.6483, 0.7528, 0.8009], ["O", 0.433, 0.574, 0.5998], ["O", 0.1495, 0.7982, 0.4686], ["O", 0.4356, 0.7549, 0.5517], ["Nb", 0.3621, 0.0916, 0.8075], ["O", 0.1422, 0.0464, 0.733], ["O", 0.4452, 0.4785, 0.4624], ["O", 0.8734, 0.5476, 0.4791], ["O", 0.6431, 0.3557, 0.8001], ["O", 0.119, 0.1198, 0.4334], ["O", 0.3316, 0.1908, 0.9172], ["O", 0.6365, 0.6019, 0.4297], ["O", 0.0504, 0.545, 0.7437], ["O", 0.2669, 0.8044, 0.9198], ["Si", 0.5444, 0.0804, 0.5002], ["Nb", 0.1301, 0.4878, 0.6966], ["Si", 0.1754, 0.8443, 0.5931], ["O", 0.3623, 0.6991, 0.4766], ["O", 0.0234, 0.022, 0.536], ["O", 0.6578, 0.1271, 0.5253], ["O", 0.7715, 0.2254, 0.7462], ["O", 0.475, 0.7868, 0.9598], ["O", 0.1279, 0.1313, 0.9864], ["O", 0.24, 0.5991, 0.9728], ["O", 0.5616, 0.0715, 0.4529], ["O", 0.6474, 0.7673, 0.7223], ["Nb", 0.3369, 0.7857, 0.8003], ["O", 0.5068, 0.1671, 0.9654], ["Nb", 0.1519, 0.6746, 0.9339], ["O", 0.8627, 0.6945, 0.632], ["O", 0.9248, 0.7743, 0.5187], ["Nb", 0.7632, 0.7586, 0.7634], ["O", 0.8337, 0.2676, 0.6608], ["O", 0.6248, 0.6935, 0.5074], ["Nb", 0.3492, 0.5312, 0.8642], ["O", 0.6279, 0.8118, 0.8842], ["O", 0.4816, 0.643, 0.6701], ["O", 0.0176, 0.0955, 0.6161], ["O", 0.0035, 0.5975, 0.9426], ["Nb", 0.798, 0.6714, 0.5043], ["O", 0.5243, 0.4136, 0.6456], ["O", 0.798, 0.1625, 0.5879], ["O", 0.5898, 0.2591, 0.5879], ["O", 0.8035, 0.9804, 0.8753], ["O", 0.1027, 0.2473, 0.9007], ["Nb", 0.2038, 0.2128, 0.7285], ["O", 0.7015, 0.3597, 0.8735]]}, "structure_after_r2scan": {"lattice_angstrom": [[11.361, 0.0, 0.0], [0.0, 11.361, 0.0], [0.0, 0.0, 34.068]], "sites_fractional": [["Ge", 0.0156, 0.0133, 0.4119], ["Ge", 0.2243, 0.2201, 0.4125], ["Ge", 0.9417, 0.5008, 0.4245], ["Ge", 0.278, 0.7766, 0.4311], ["Ge", 0.4947, 0.9654, 0.4179], ["Ge", 0.7573, 0.2598, 0.4321], ["Ge", 0.5154, 0.5096, 0.4148], ["Ge", 0.6845, 0.7513, 0.4189], ["Ge", 0.1138, 0.385, 0.3802], ["Ge", 0.3782, 0.1157, 0.3741], ["Ge", 0.1335, 0.8651, 0.3763], ["Ge", 0.3692, 0.6309, 0.3796], ["Ge", 0.6283, 0.3587, 0.3778], ["Ge", 0.8615, 0.1334, 0.379], ["Ge", 0.6224, 0.8813, 0.3655], ["Ge", 0.8577, 0.6386, 0.3735], ["Ge", 0.9968, 0.2515, 0.3362], ["Ge", 0.2484, 0.9959, 0.3336], ["Ge", 0.0006, 0.7497, 0.3344], ["Ge", 0.2458, 0.5017, 0.3365], ["Ge", 0.4981, 0.2483, 0.3341], ["Ge", 0.7591, 0.0081, 0.332], ["Ge", 0.4922, 0.7449, 0.3327], ["Ge", 0.7453, 0.4944, 0.3351], ["Ge", 0.125, 0.125, 0.2918], ["Ge", 0.375, 0.375, 0.2918], ["Ge", 0.125, 0.625, 0.2918], ["Ge", 0.375, 0.875, 0.2918], ["Ge", 0.625, 0.125, 0.2918], ["Ge", 0.875, 0.375, 0.2918], ["Ge", 0.625, 0.625, 0.2918], ["Ge", 0.875, 0.875, 0.2918], ["Ge", 0.0, 0.0, 0.2501], ["Ge", 0.25, 0.25, 0.2501], ["Ge", 0.0, 0.5, 0.2501], ["Ge", 0.25, 0.75, 0.2501], ["Ge", 0.5, 0.0, 0.2501], ["Ge", 0.75, 0.25, 0.2501], ["Ge", 0.5, 0.5, 0.2501], ["Ge", 0.75, 0.75, 0.2501], ["Ge", 0.125, 0.375, 0.2084], ["Ge", 0.375, 0.125, 0.2084], ["Ge", 0.125, 0.875, 0.2084], ["Ge", 0.375, 0.625, 0.2084], ["Ge", 0.625, 0.375, 0.2084], ["Ge", 0.875, 0.125, 0.2084], ["Ge", 0.625, 0.875, 0.2084], ["Ge", 0.875, 0.625, 0.2084], ["Ge", 0.0, 0.25, 0.1667], ["Ge", 0.25, 0.0, 0.1667], ["Ge", 0.0, 0.75, 0.1667], ["Ge", 0.25, 0.5, 0.1667], ["Ge", 0.5, 0.25, 0.1667], ["Ge", 0.75, 0.0, 0.1667], ["Ge", 0.5, 0.75, 0.1667], ["Ge", 0.75, 0.5, 0.1667], ["Ge", 0.125, 0.125, 0.1251], ["Ge", 0.375, 0.375, 0.1251], ["Ge", 0.125, 0.625, 0.1251], ["Ge", 0.375, 0.875, 0.1251], ["Ge", 0.625, 0.125, 0.1251], ["Ge", 0.875, 0.375, 0.1251], ["Ge", 0.625, 0.625, 0.1251], ["Ge", 0.875, 0.875, 0.1251], ["Ge", 0.0005, 0.0014, 0.0844], ["Ge", 0.2475, 0.253, 0.086], ["Ge", 0.0003, 0.5044, 0.081], ["Ge", 0.249, 0.7491, 0.0827], ["Ge", 0.5041, 0.9967, 0.083], ["Ge", 0.7563, 0.2427, 0.0817], ["Ge", 0.5073, 0.4899, 0.082], ["Ge", 0.753, 0.7472, 0.0829], ["Ge", 0.1211, 0.3664, 0.0419], ["Ge", 0.3728, 0.1284, 0.0475], ["Ge", 0.1237, 0.8783, 0.0425], ["Ge", 0.3859, 0.6284, 0.0445], ["Ge", 0.638, 0.3668, 0.038], ["Ge", 0.8658, 0.1027, 0.0393], ["Ge", 0.6337, 0.8742, 0.0404], ["Ge", 0.8844, 0.6368, 0.0373], ["Ge", 0.0134, 0.2163, 0.004], ["Ge", 0.2344, 0.0271, 0.0056], ["Ge", 0.97, 0.8072, 0.9986], ["Ge", 0.2502, 0.4225, 0.9874], ["Ge", 0.4807, 0.2572, 0.0038], ["Ge", 0.7827, 0.9413, 0.9913], ["Ge", 0.5289, 0.7238, 0.0015], ["Ge", 0.7412, 0.5206, 0.999], ["O", 0.2629, 0.3529, 0.8677], ["O", 0.789, 0.9527, 0.6375], ["O", 0.5707, 0.9108, 0.6612], ["O", 0.5655, 0.0878, 0.737], ["O", 0.3155, 0.3655, 0.522], ["O", 0.8695, 0.1915, 0.8958], ["O", 0.0194, 0.2356, 0.7348], ["O", 0.9375, 0.4076, 0.896], ["O", 0.3962, 0.8991, 0.7002], ["O", 0.2319, 0.1443, 0.5259], ["O", 0.9617, 0.2838, 0.9606], ["Si", 0.6569, 0.9113, 0.6234], ["Si", 0.7482, 0.6638, 0.5999], ["O", 0.3926, 0.8019, 0.8487], ["O", 0.4472, 0.1769, 0.5072], ["Si", 0.6589, 0.1252, 0.5711], ["O", 0.5037, 0.141, 0.812], ["Nb", 0.6474, 0.1686, 0.7854], ["O", 0.2523, 0.1806, 0.7786], ["O", 0.9005, 0.0779, 0.6957], ["O", 0.2169, 0.3602, 0.9421], ["O", 0.7684, 0.1565, 0.8283], ["O", 0.8765, 0.3636, 0.4197], ["Si", 0.6143, 0.4067, 0.8408], ["O", 0.2815, 0.5939, 0.5415], ["Si", 0.9696, 0.2772, 0.9132], ["O", 0.6213, 0.61, 0.9854], ["Nb", 0.4795, 0.0507, 0.6944], ["Si", 0.5093, 0.2659, 0.6252], ["O", 0.1702, 0.2027, 0.6667], ["O", 0.6852, 0.991, 0.7928], ["O", 0.2191, 0.9765, 0.5934], ["Nb", 0.7142, 0.6913, 0.8556], ["Nb", 0.4994, 0.7814, 0.4994], ["O", 0.0634, 0.7885, 0.9571], ["O", 0.3538, 0.9145, 0.4362], ["O", 0.8235, 0.7882, 0.8243], ["O", 0.4256, 0.6135, 0.8957], ["O", 0.4794, 0.4133, 0.8539], ["O", 0.0696, 0.8149, 0.6215], ["O", 0.7227, 0.8471, 0.95], ["Nb", 0.8702, 0.0989, 0.634], ["O", 0.6594, 0.5425, 0.8397], ["O", 0.8747, 0.6595, 0.7041], ["O", 0.3454, 0.134, 0.7071], ["O", 0.8264, 0.4285, 0.723], ["O", 0.9961, 0.861, 0.6985], ["O", 0.5395, 0.1647, 0.6574], ["O", 0.1885, 0.7746, 0.793], ["O", 0.9801, 0.9523, 0.459], ["O", 0.41, 0.7025, 0.7444], ["Si", 0.4059, 0.0775, 0.937], ["O", 0.2888, 0.2577, 0.4575], ["O", 0.5643, 0.8292, 0.4459], ["O", 0.7909, 0.4796, 0.9517], ["Si", 0.7455, 0.2049, 0.8741], ["Nb", 0.2179, 0.2983, 0.6275], ["O", 0.7868, 0.629, 0.5557], ["O", 0.3706, 0.2498, 0.6139], ["O", 0.8491, 0.876, 0.7579], ["Nb", 0.13, 0.0911, 0.5661], ["O", 0.4013, 0.3905, 0.9922], ["O", 0.1961, 0.5186, 0.4617], ["Nb", 0.8759, 0.2733, 0.7107], ["O", 0.6088, 0.0057, 0.5914], ["Si", 0.3193, 0.2358, 0.503], ["Si", 0.5302, 0.5375, 0.6315], ["O", 0.1957, 0.5751, 0.8901], ["O", 0.0053, 0.3881, 0.676], ["O", 0.8187, 0.5994, 0.7732], ["Si", 0.3591, 0.6602, 0.5742], ["Nb", 0.3167, 0.5133, 0.4926], ["O", 0.6459, 0.1236, 0.8929], ["O", 0.1472, 0.8198, 0.5458], ["O", 0.2193, 0.3644, 0.7243], ["O", 0.2227, 0.4486, 0.6469], ["O", 0.4863, 0.974, 0.9141], ["Nb", 0.0525, 0.8667, 0.5001], ["Nb", 0.9746, 0.9873, 0.7341], ["O", 0.7387, 0.0547, 0.9564], ["Nb", 0.6713, 0.964, 0.9134], ["O", 0.282, 0.7433, 0.6036], ["O", 0.2865, 0.0351, 0.8494], ["Nb", 0.4868, 0.7604, 0.7018], ["O", 0.3787, 0.923, 0.7811], ["O", 0.3312, 0.584, 0.8165], ["Si", 0.2273, 0.271, 0.9049], ["Nb", 0.9815, 0.7353, 0.6624], ["O", 0.8251, 0.62, 0.8903], ["Nb", 0.8245, 0.9658, 0.8177], ["O", 0.664, 0.562, 0.6179], ["O", 0.3219, 0.9943, 0.9641], ["O", 0.7952, 0.7656, 0.4551], ["O", 0.9542, 0.0332, 0.7913], ["Si", 0.8904, 0.5517, 0.7347], ["O", 0.1245, 0.2562, 0.5845], ["Nb", 0.4174, 0.7787, 0.904], ["O", 0.496, 0.9455, 0.5108], ["O", 0.1008, 0.6337, 0.6742], ["O", 0.671, 0.7848, 0.6024], ["Si", 0.8862, 0.521, 0.9193], ["O", 0.6271, 0.7338, 0.8017], ["O", 0.4344, 0.5618, 0.5977], ["O", 0.158, 0.7932, 0.4662], ["O", 0.4494, 0.746, 0.5514], ["Nb", 0.3524, 0.0667, 0.8058], ["O", 0.1298, 0.032, 0.7315], ["O", 0.4555, 0.4778, 0.4619], ["O", 0.8828, 0.5423, 0.4741], ["O", 0.6302, 0.3321, 0.7995], ["O", 0.1182, 0.1192, 0.4293], ["O", 0.3236, 0.1681, 0.9122], ["O", 0.6384, 0.6029, 0.4251], ["O", 0.0293, 0.5255, 0.741], ["O", 0.2615, 0.7789, 0.9176], ["Si", 0.5405, 0.0755, 0.4973], ["Nb", 0.1203, 0.4725, 0.6962], ["Si", 0.1783, 0.8353, 0.5916], ["O", 0.3721, 0.6998, 0.4747], ["O", 0.0289, 0.0174, 0.5329], ["O", 0.6548, 0.1104, 0.5239], ["O", 0.762, 0.2081, 0.7444], ["O", 0.4719, 0.7714, 0.9569], ["O", 0.1296, 0.1262, 0.9854], ["O", 0.2352, 0.5787, 0.9768], ["O", 0.5643, 0.0694, 0.4504], ["O", 0.6398, 0.7663, 0.7223], ["Nb", 0.3372, 0.7583, 0.7971], ["O", 0.4943, 0.1622, 0.9624], ["Nb", 0.1508, 0.6544, 0.936], ["O", 0.8663, 0.6806, 0.6259], ["O", 0.9314, 0.7679, 0.5151], ["Nb", 0.7446, 0.7464, 0.7656], ["O", 0.8287, 0.2477, 0.6578], ["O", 0.6338, 0.6901, 0.5034], ["Nb", 0.3372, 0.5054, 0.8628], ["O", 0.6161, 0.786, 0.8846], ["O", 0.4949, 0.6282, 0.6672], ["O", 0.0134, 0.0773, 0.6133], ["O", 0.0008, 0.578, 0.9401], ["Nb", 0.8072, 0.6651, 0.5], ["O", 0.5257, 0.3979, 0.6426], ["O", 0.7932, 0.1395, 0.5865], ["O", 0.5857, 0.2396, 0.5861], ["O", 0.793, 0.9562, 0.8734], ["O", 0.0939, 0.2246, 0.898], ["Nb", 0.194, 0.1966, 0.7282], ["O", 0.699, 0.339, 0.8717]]}, "definitions": "The barrier for holes is the channel's valence edge less the insulator's, and that for electrons is the insulator's conduction edge less the channel's. By our own rule, the glass's valence edge passes over one filled level for every 20 anions, which in oxides usually puts it 0.2 to 0.7 eV under the highest, and with nitrogen can put it further. Its conduction edge passes over up to as many empty levels that are spread over fewer than ten atoms.", "run_times": ["r²SCAN and HSE06 on the channel's crystal in our DFT code (8 atoms): 44 s on 16 vCPUs (Intel Xeon).", "melt, quench and vibrations of the glass with PET-MAD, 6 runs (99 atoms): 994 to 1,351 s each on 4 vCPUs (Intel Xeon).", "r²SCAN relaxation of the glass in our DFT code, 6 runs (99 atoms): 236 to 1,451 s each on 16 vCPUs (AMD EPYC, Intel Xeon).", "levels of the glass in our DFT code, once with HSE06 and twice with dielectric-dependent PBE0, 6 runs (99 atoms): 234 to 504 s each on 16 vCPUs (AMD EPYC, Intel Xeon).", "melt and quench of the insulator on the channel with PET-MAD, 10 runs (236 atoms): 551 to 1,412 s each on 16 vCPUs (AMD EPYC, Intel Xeon).", "r²SCAN relaxation of the stack in our DFT code, 10 runs (236 atoms): 270 to 757 s each on 16 vCPUs (AMD EPYC, Intel Xeon)."]}